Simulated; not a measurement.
{"molecule": "WBr6", "what": "The cross section and rate for the ionisation of tungsten hexabromide by electrons, with its polarisability, in the gas", "formula": "Br6W", "about": "Each species is calculated as one molecule in vacuum, in its lowest form found. Molecules are chosen to fill series, and some have never been made.", "series": ["The ions of WX6, in the gas", "The ions of WBrₙ, in the gas"], "method": {"structure": "The lowest form found of the neutral, a singlet, from starts that the learned potential OrbMol-v2 proposed. It was relaxed in ωB97X-D3(BJ), in PySCF.", "cross_section": "The binary-encounter-Bethe (BEB) model of Kim and Rudd (Phys. Rev. A 50, 3954), a formula with no fitted constant, on the binding and kinetic energies of Hartree–Fock orbitals from PySCF 2.15.1. Those are in def2-TZVP. The level with the largest share (69%) of the orbital that ωB97X-D3(BJ)'s ion lacks is moved to ωB97M-V's vertical ionisation energy, as is any that lies above that, and the others keep Hartree–Fock's energies, which are often too deep. The rates depend strongly on those levels, so they're rougher than the peak. It's the total over all the ions that a collision gives, but leaves out excitation followed by autoionisation. Orbitals of like energies are listed together. Atoms beyond Ne have that basis uncontracted, and SBKJC core potentials, after Huo and Kim (Chem. Phys. Lett. 319, 576). Ionisation from those cores is left out.", "on_G₀W₀'s_levels": "The same sum, on ωB97X-D3(BJ)'s orbitals in that basis, with their binding energies from PySCF's G₀W₀ (density-fitted, by analytic continuation), and with no level moved. Each estimates a band of the photoelectron spectrum, without spin–orbit coupling, though beyond about 20 eV a real band often breaks up into satellites. Levels that DFT puts deeper than 40 eV only keep DFT's energies, and are marked so. A level's make-up is Löwdin's, in the free atoms' orbitals.", "dipole_and_polarisability": "ωB97M-V without its VV10 term, in PySCF, with all electrons in x2c-TZVPPall and diffuse functions. The polarisability is the electronic part alone, from the dipole in small static fields."}, "checks_against_measurements": ["On 1 measured peak cross section of a transition metal's compound, BEB on Hartree–Fock's levels is off by 0.30 Å² (2.0%), but that is too few to judge. BEB on G₀W₀'s levels is off by 9.7%.", "The rates, and the cross sections away from the peak, aren't checked.", "On 23 measured first photoelectron bands of transition metals' compounds (mostly closed shells), G₀W₀ is off by a mean of 0.25 eV (2.6%) and at most 0.7 eV, which passes the limit of 5% that was set beforehand. Their deeper levels aren't checked.", "On 16 measured polarisabilities (of hydrides, halides, three metallocenes and OsO4), ωB97M-V is off by a mean of 0.31 Å³ (3.6%), which passes the limit of 6% that was set beforehand, as do its trends. It had no case like this one, so this counts as unchecked."], "vertical_ionisation_energy_eV": {"ωB97M-V": 10.01, "PBE0-D3(BJ)": 9.59, "r²SCAN-D4": 9.4, "B2GP-PLYP-D3(BJ)": 9.81, "CCSD(T)": 9.78}, "Hartree–Fock_orbitals_[binding_eV,kinetic_eV,electrons]": [[10.8, 20.8, 6, "moved to the ionisation energy"], [11.4, 20.5, 6], [11.8, 18.7, 6], [13.8, 18.7, 6], [14.7, 18.4, 6], [15.9, 27.5, 4], [16.2, 18.3, 2], [28.5, 14.5, 10], [29.7, 12.1, 2], [59.8, 50.8, 6], [100.6, 37.2, 2]], "BEB_cross_section_Å²": {"12 eV": 1.32, "15 eV": 5.21, "20 eV": 12.4, "30 eV": 20.7, "50 eV": 26.6, "70 eV": 27.0, "100 eV": 25.4, "200 eV": 19.2, "500 eV": 10.8, "1000 eV": 6.47}, "its_peak": {"eV": 64, "Å²": 27.1}, "BEB_rate_coefficient_for_Maxwellian_electrons_m³_per_s": {"kT = 2 eV": {"value": 8.1e-16, "with_the_methods'_highest_and_lowest_ionisation_energies": [8.1e-16, 1e-15]}, "kT = 3 eV": {"value": 6.8e-15, "with_the_methods'_highest_and_lowest_ionisation_energies": [6.8e-15, 7.8e-15]}, "kT = 5 eV": {"value": 4.3e-14, "with_the_methods'_highest_and_lowest_ionisation_energies": [4.3e-14, 4.7e-14]}, "kT = 10 eV": {"value": 2.1e-13, "with_the_methods'_highest_and_lowest_ionisation_energies": [2.1e-13, 2.2e-13]}}, "on_G₀W₀'s_levels": {"G₀W₀_levels_[binding_eV,kinetic_eV,electrons,make-up]": [[9.9, 21.0, 6, "100% Br 4p"], [10.5, 20.6, 6, "99% Br 4p"], [10.7, 18.9, 6, "100% Br 4p"], [12.5, 18.7, 6, "96% Br 4p"], [13.2, 20.1, 6, "64% Br 4p, 35% W 5d"], [13.9, 27.9, 4, "54% Br 4p, 38% W 5d"], [14.5, 18.3, 2, "74% Br 4p"], [24.1, 14.7, 10, "93% Br 4s"], [24.9, 12.2, 2, "77% Br 4s, 21% W 6s"], [53.5, 50.6, 6, "99% W 5p", "DFT's"], [89.5, 37.5, 2, "98% W 5s", "DFT's"]], "BEB_cross_section_Å²": {"10 eV": 0.0616, "12 eV": 2.39, "15 eV": 7.81, "20 eV": 16.1, "30 eV": 25.5, "50 eV": 31.4, "70 eV": 31.5, "100 eV": 29.3, "200 eV": 21.8, "500 eV": 12.2, "1000 eV": 7.24}, "its_peak": {"eV": 60, "Å²": 31.8}, "BEB_rate_coefficient_for_Maxwellian_electrons_m³_per_s": {"kT = 2 eV": 1.2e-15, "kT = 3 eV": 9.6e-15, "kT = 5 eV": 5.8e-14, "kT = 10 eV": 2.7e-13}, "agreement": "Its first level, at 9.88 eV, is 2% below ωB97M-V's vertical ionisation energy without its spin–orbit shift. Its peak is 17% above that on Hartree–Fock's levels, and its rate at kT = 3 eV is 43% above theirs."}, "in_ωB97M-V": {"dipole_moment_D": 0.0, "mean_polarisability_Å³": 29.4}, "atoms_in_ωB97X-D3(BJ)_Å": "W 0.000 0.000 0.000; Br -1.659 -1.697 -0.517; Br 1.621 -1.162 -1.386; Br 1.659 1.697 0.518; Br -1.620 1.161 1.388; Br 0.721 -1.292 1.926; Br -0.720 1.292 -1.927", "run_times": ["ωB97X-D3(BJ) relaxations of a neutral species, with its vibrations, and its single points in four functionals and with spin–orbit coupling, and its ions at that structure, its Hartree–Fock orbitals and its dipole in small fields, in PySCF (7 atoms): 3,470 s on 16 vCPUs (AMD EPYC).", "ωB97X-D3(BJ) single points of a neutral and its cation, with the neutral's Hartree–Fock orbitals and G0W0 levels, in PySCF (7 atoms): 1,206 s on 16 vCPUs (AMD EPYC)."]}